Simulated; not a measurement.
{"formula": "ScAu8", "space_group": "I4/mmm", "property": "electric field gradients and quadrupole couplings", "method": {"name": "r²SCAN", "program": "dft", "known_error": "These runs use's own PAW data, which differ from the ground state's."}, "notes": ["The gradients are for atoms at rest. Vzz is the tensor's principal value of largest size. A coupling is the size of eQVzz/h, for the isotope's tabulated quadrupole moment Q (Stone, IAEA, INDC(NDS)-0833, 2021). A site's number counts its element's sites in the structure's order.", "Spin–orbit coupling is left out, which can move the gradients at and beside Au. In our tests it moved some heavy elements' by next to nothing, and Bi's in Bi₂Se₃ by over half."], "caution": "Some of these results are doubtful; see the notes after them.", "structure": {"cell": {"a": 8.755, "c": 4.177}, "sites": [["Sc", "2a", 0, 0, 0], ["Au", "8h", 0.3363, 0.3363, 0], ["Au", "8i", 0.3305, 0, 0]], "relaxed_in": "r²SCAN", "starting_structure": "a calculated one from the Alexandria database"}, "values": {"sites": {"Sc": {"Vzz_1e21_V_per_m2": -1.06, "asymmetry": 0.0, "isotope": "45Sc", "quadrupole_coupling_size_MHz": 5.64, "highest_NQR_line_MHz": 1.21}, "Au1": {"Vzz_1e21_V_per_m2": 6.96, "asymmetry": 0.95, "Vzz_axis": "along c", "isotope": "197Au", "quadrupole_coupling_size_MHz": 92.1, "highest_NQR_line_MHz": 52.6}, "Au2": {"Vzz_1e21_V_per_m2": 9.96, "asymmetry": 0.11, "Vzz_axis": "at right angles to c (along its bonds to Au and Sc)", "isotope": "197Au", "quadrupole_coupling_size_MHz": 132, "highest_NQR_line_MHz": 66.0}}}, "ground_state": {"method": "r²SCAN", "program": "dft", "energy_above_hull_meV_per_atom": 50, "magnetic_order": "none"}, "notes_on_the_results": {"notes": ["By Löwdin's projections in the DFT code, Au1's d orbitals hold 9.72 electrons, and dxy + dx²−y² − (dxz + dyz)/2 − dz² is +0.01, with z along the axis of Vzz; Au2's d orbitals hold 9.75 electrons, and dxy + dx²−y² − (dxz + dyz)/2 − dz² is +0.03, with z along the axis of Vzz. These counts move charge from anions to cations, so they compare only between sites with like neighbours, and to about 0.03 electron. A positive imbalance makes Vzz more positive, but uneven p orbitals, which aren't counted, often outweigh it.", "The gradient at Au1 and Au2 is less sure than the known error says. Those of linear gold(I) were 11 to 38% too small, and those of square-planar gold(III) up to 1.9 mm/s off, most of all where the measured one is near zero.", "At Sc, a coarser mesh of k-points may change the gradient by up to a quarter, or by 0.04 × 10²¹ V/m² where it is small.", "Where the asymmetry is near 1, Vzz's sign and axis say little."]}, "run_times": {"this_property": ["r²SCAN single point with electric field gradients (9 atoms, 2,560 k-points): 61 s on 4 vCPUs (Intel Xeon).", "r²SCAN single point with electric field gradients on a coarser k-mesh as a check (9 atoms, 1,215 k-points): 1.7 min on 4 vCPUs (Intel Xeon).", "r²SCAN single point (9 atoms, 648 k-points): 34 s on 4 vCPUs (AMD EPYC).", "Together these used 13 vCPU-minutes."]}}